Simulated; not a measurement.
{"formula": "Ca4SiBi", "space_group": "C2/c", "property": "relaxed structure and formation energy", "method": {"name": "r²SCAN", "program": "our DFT code", "known_error": "On alloys and other crystals with few anions or none in our tests, it missed measured formation enthalpies by 0.05 eV per atom and volumes by 1.5% on average. Its competing phases and elements may have used any of our builds. Put on one zero, their energies agreed within 0.13 meV per atom in nine of ten, but about one magnetic run in fifty ended in another state."}, "notes": ["A learned potential took the relaxation's first steps, and DFT finished it. No distortion of lower symmetry was looked for, except any that an order of spins or orbitals brings, so the crystal may be unstable against one.", "The hull is built from a list of measured and predicted phases of these elements, in the same method. Most of those were relaxed by a learned potential and then loosely by DFT, which in a few left the potential's cell as it was.", "Without spin–orbit coupling, which lowers free atoms of Tl, Pb, Bi and Po, the cohesive energy is too high.", "The states at the Fermi level are averaged over about 0.1 eV.", "A label such as Ca1 counts that element's sites, in the structure's order.", "The formation energy is relative to fcc Ca, diamond Si and rhombohedral Bi.", "Our list of phases has no other structure of this formula, so none was compared."], "caution": "Some of these results are doubtful; see the notes after them.", "values": {"formation_energy_eV_per_atom": -0.645, "energy_above_hull_meV_per_atom": 93, "cohesive_energy_eV_per_atom": 3.19, "band_gap_eV": 0.0, "states_at_fermi_level_per_eV_per_atom": 0.24, "unenhanced_sommerfeld_coefficient_mJ_per_K2_per_mol_of_atoms": 0.56, "density_g_per_cm3": 3.44, "volume_Å3_per_atom": 31.96, "magnetic_order": "ferromagnetic", "kind_of_order_is_decided_in_this_method": true, "net_moment_μB_per_formula_unit": 0.35, "formation_energy_with_spin_orbit_eV_per_atom": -0.633, "band_gap_with_spin_orbit_eV": 0.0, "states_at_fermi_level_with_spin_orbit_per_eV_per_atom": 0.21, "dimensions_of_bonding": 3, "is_polar": false, "nearest_neighbours_Å": {"Ca–Si": 3.04, "Ca–Bi": 3.31}, "neighbours": {"Ca1": "2 Si at 3.06 and 3.09 Å, 2 Bi at 3.31 and 3.32 Å and 8 Ca at 3.59 to 4.04 Å", "Ca2": "2 Si at 3.04 and 3.06 Å, 2 Bi at 3.31 and 3.35 Å and 7 Ca at 3.59 to 3.88 Å", "Si": "8 Ca (2 at 3.04, 4 at 3.06 and 2 at 3.09 Å)", "Bi": "8 Ca (4 at 3.31, 2 at 3.32 and 2 at 3.35 Å)"}, "shortest_distances_of_other_pairs_Å": {"Si–Si": 3.38}, "lowest_mixture_of_other_formulas": [{"formula": "Ca2Bi", "space_group": "I4/mmm", "share_of_atoms": 0.5, "formation_energy_eV_per_atom": -0.932, "structure_is_from": "the Materials Project"}, {"formula": "Ca2Si", "space_group": "Pnma", "share_of_atoms": 0.5, "formation_energy_eV_per_atom": -0.544, "structure_is_from": "the Materials Project"}], "energy_above_that_mixture_meV_per_atom": 93}, "structure": {"cell": {"a": 9.57, "b": 13.833, "c": 6.751, "beta": 120.89}, "sites": [["Ca", "8f", 0.1141, 0.1731, 0.0916], ["Ca", "8f", 0.2109, 0.4352, 0.2946], ["Si", "4e", 0, 0.9986, 0.25], ["Bi", "4e", 0, 0.6353, 0.25]], "relaxed_in": "r²SCAN", "before_relaxation": {"source": "a calculated one from the Alexandria database", "space_group": "C2/c", "cell": {"a": 9.573, "b": 13.87, "c": 6.742, "beta": 120.23}, "sites": [["Ca", "8f", 0.1131, 0.1713, 0.0882], ["Ca", "8f", 0.2136, 0.4339, 0.3005], ["Si", "4e", 0, 0.9985, 0.25], ["Bi", "4e", 0, 0.6349, 0.25]]}}, "notes_on_the_results": {"notes": ["The values with spin–orbit coupling rest on a further run, with no atom moved and the spins started along c. All the others leave it out. In our tests on six compounds, our DFT code and VASP differed by 0.01 eV per atom on average in the coupling's effect on the formation energy. The coupling's change in the states at the Fermi level is only rough, above all near a band's edge, since its tetrahedra aren't corrected for the bands' curvature. The states vary steeply with energy near the Fermi level, so their average can be far from the density at that level itself.", "DFT often gives a metal weak moments that the real one lacks, so this one's may not be real.", "Its electrons could fill whole bands, but these overlap the next by at least 0.85 eV.", "With spin–orbit coupling it has no gap, as the last band that the electrons could fill and the next, of both spins together, overlap by at least 0.07 eV. Without it there is none, as they overlap by at least 0.19 eV. The two overlaps come from different k-points, so a change in them needn't all be the coupling's."]}, "run_times": {"relaxation_and_ground_state": ["The learned potential PET-MAD, first guess at the structure, which DFT may not use (12 atoms): 18 s on 4 vCPUs (AMD EPYC).", "Our DFT code, r²SCAN single point, 2 runs (12 atoms): 27 s (36 k-points, spin-polarised) and 30 s (90 k-points, light settings) on 4 vCPUs (Intel Xeon).", "Our DFT code, r²SCAN single point, 10 runs (12 atoms): from 8 s to 33 s (both of those: 90 k-points, spin-polarised, light settings) on 16 vCPUs, summing to 3.6 min.", "Our DFT code, r²SCAN relaxation, 3 runs (12 atoms): from 10 s (105 k-points, 5 steps) to 27 s (105 k-points, spin-polarised, 5 steps) on 16 vCPUs (AMD EPYC), summing to 52 s.", "Our DFT code, r²SCAN single point with band energies (12 atoms, 240 k-points, bands at 188 k-points, spin-polarised): 36 s on 16 vCPUs (AMD EPYC).", "Our DFT code, r²SCAN single point with density of states (12 atoms, 75 k-points, 600-point k-mesh for the density of states, spin-polarised): 25 s on 16 vCPUs (AMD EPYC).", "Our DFT code, r²SCAN+SOC single point with density of states (12 atoms, 75 k-points, 600-point k-mesh for the density of states): 4.3 min on 16 vCPUs (AMD EPYC).", "Our DFT code, r²SCAN+SOC single point with band energies (12 atoms, 75 k-points, bands at 19 k-points): 90 s on 16 vCPUs (Intel Xeon).", "Together these used 3.1 vCPU-hours."]}}